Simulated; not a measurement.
{"formula": "HfCrGa2", "space_group": "Pnma", "property": "Bader charges", "method": {"name": "r²SCAN, with Bader's analysis of the density", "program": "our DFT code", "known_error": "In our tests on over 100 crystals, our DFT code's and VASP's mean charges of an element differed by 0.01 e in the median, and by about 0.3 e at most, in perchlorates, where our DFT code's match a calculation with all the electrons."}, "notes": ["Sites are numbered by element in the order of the structure's list, and are given only where an element's atoms differ by 0.05 e or more.", "A Bader charge is not an oxidation state: in a salt it's usually smaller, and in an alloy it also counts how the atoms share the space.", "Our own script averages the atoms' charges, and gives any maximum of the density on a bond between two like atoms of a non-metal or metalloid to those atoms.", "Electrons between the atoms, as in an electride, count as an atom's unless the density has a maximum there.", "The values leave out spin–orbit coupling.", "The remaining notes are on the crystal's structure and ground state.", "r²SCAN puts the magnetic metals Cr, Fe and Co too low in energy beside many of their compounds, so one that has been made can seem unstable, most of all where that element is among its competing phases.", "r²SCAN can give a metal moments that are too large, or that the real one lacks, and can choose the wrong order."], "values": {"mean_charges_e": {"Hf": 1.34, "Cr": 0.27, "Ga": -0.8}, "charges_of_unlike_sites_e": {"Ga1": -0.6, "Ga2": -0.87, "Ga3": -0.84, "Ga4": -0.99, "Ga5": -0.76}, "mean_basin_volumes_Å3": {"Hf": 15.5, "Cr": 12.9, "Ga": 18.6}}, "structure": {"cell": {"a": 10.087, "b": 8.472, "c": 9.198}, "sites": [["Hf", "4c", 0.1844, 0.25, 0.1657], ["Hf", "8d", 0.0468, 0.5204, 0.6654], ["Cr", "4a", 0, 0, 0], ["Cr", "8d", 0.2448, 0, 0.9235], ["Ga", "4c", 0.0941, 0.25, 0.8618], ["Ga", "4c", 0.1259, 0.25, 0.4784], ["Ga", "4c", 0.3838, 0.25, 0.9357], ["Ga", "4c", 0.4009, 0.25, 0.3769], ["Ga", "8d", 0.1847, 0.5804, 0.1764]], "relaxed_in": "r²SCAN", "starting_structure": "a calculated one from the Materials Project"}, "ground_state": {"method": "r²SCAN", "program": "our DFT code", "energy_above_hull_meV_per_atom": 24, "magnetic_order": "antiferromagnetic"}, "notes_on_the_results": {"notes": ["The remaining notes are on the crystal's structure and ground state.", "Against the structure on which the magnetic orders were first compared, the lowest one's relaxation shifts atoms by up to 0.06 Å."]}, "run_times": {"this_property": ["Our DFT code, r²SCAN single point with Bader charges (48 atoms, 120 k-points, spin-polarised): 15 min on 16 vCPUs (AMD EPYC)."]}}